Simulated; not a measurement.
{"formula": "Mg5ZnO6", "space_group": "C2/m", "property": "point defect", "of": {"defect": "Zn on Mg's site", "site": ["Mg", "4g", 0, 0.3346, 0]}, "method": {"name": "r²SCAN supercell at one k-point, searched from several starting structures in PBEsol, corrected for its size, and set against HSE06's band edges", "program": "VASP 6.6.1, with our DFT code for the band edges and the permittivity, and pydefect 0.10.1 for the correction"}, "notes": ["O₂ is taken as no richer than at 1000 K and 1 bar, and all else is at 0 K.", "An electron that might trap itself beside it wasn't sought. Only the nearest neighbours are listed, so longer bonds may be left out. HSE06 often makes so wide a gap too narrow, by a few tenths of an eV or, in the widest, by over 2 eV, so levels may lie further from one edge or both than is given, and one just inside the true gap may be missed. The edges' error also passes into the formation energies of charged states, and of those with a shallow or localised carrier.", "The remaining notes are on the crystal's structure and ground state.", "The gap in r²SCAN is typically 20 to 30% too narrow, by our tests."], "caution": "Some of these results are doubtful; see the notes after them.", "structure": {"cell": {"a": 5.164, "b": 8.94, "c": 5.163, "beta": 109.51}, "sites": [["Mg", "2a", 0, 0, 0], ["Mg", "4g", 0, 0.3346, 0], ["Mg", "4h", 0, 0.1669, 0.5], ["Zn", "2d", 0, 0.5, 0.5], ["O", "4i", 0.2467, 0, 0.7535], ["O", "8j", 0.2472, 0.1687, 0.2479]], "relaxed_in": "r²SCAN", "starting_structure": "a calculated one from the Alexandria database"}, "values": {"host_band_gap_eV": 5.5, "stable_charges": [0], "transition_levels": [], "formation_energy_with_fermi_level_at_valence_band_top_eV": {"0": 0.28}, "formation_energy_with_fermi_level_in_mid_gap_eV": 0.28, "growth_for_these_energies": {"favours_the_defect": "most", "chemical_potentials_from_elements_at_0_K_eV": {"Zn": 0.0, "Mg": -2.67}, "in_equilibrium_with": ["the phases into which the crystal would decompose, in its place", "solid MgO from the Materials Project", "solid ZnO from the Materials Project"]}}, "ground_state": {"method": "r²SCAN", "program": "our DFT code", "energy_above_hull_meV_per_atom": 15, "magnetic_order": "none"}, "notes_on_the_results": {"notes": ["Charges from +2 to −2 were calculated, in a supercell of 96 atoms whose images lie 10.3 Å apart. There, at one mean-value k-point, away from Γ, VASP relaxed 17 defect structures with PBEsol, and then, with r²SCAN, the best at each charge that the defect held. A relaxation stops, often at its first step in the second functional, once it is predicted to gain under 4 meV more in the first or 8 meV in the second, and that gain is counted. One that runs out of steps may have up to 50 meV left. The size correction (after Kumagai and Oba) uses a static permittivity of 11.3 to 11.4 by axis. Of three sites it is on the one that is lowest at a charge of 0, by 0.00 and 0.02 eV in PBEsol. Its other charges were started only there, and on another site its levels may differ.", "Aligned by the mean electrostatic potential, HSE06's valence-band top lies 0.93 eV below r²SCAN's, and its conduction-band bottom 0.13 eV above r²SCAN's, whose gap is 4.44 eV with the supercell's settings. Unless it is said below, a deep level stays put while those edges move, so its depth changes by that edge's shift.", "At a charge of 0, it has 6 O at 2.11 to 2.14 Å, where Mg had 6 O at 2.10 Å. At a charge of +1 the defect has the localised hole. 28% of its orbital is on one Zn, with 52% in all on four O nearby. The Zn's 6 bonds to O, of 2.11 to 2.14 Å, change by between −0.10 and +0.02 Å.", "These energies put the crystal 15 meV per atom above its competing phases of other formulas, which is within the functional's error, so it is taken as level with them, which narrows the chemical potentials' range or fixes them.", "The following capture's numbers are only for information, and aren't settled, since the energy of one of its two charges isn't. At a charge of +1 the defect can capture an electron from the conduction-band bottom, which frees 4.85 eV. The atoms then move, by 1.2 amu^½ Å in mass-weighted distance, and give 0.88 eV to phonons, so the emission peaks at 3.97 eV. Of that relaxation, 0.43 eV is the correction for the cell's size, mostly for the ions' polarisation beyond it. The motion and its forces are only those within the cell. By the forces that set off that motion, the phonons' mean energy is 68 meV, and so the Huang–Rhys factor is 13. That makes the band 0.58 eV wide at half its height in the cold, and 0.62 eV at 300 K. The two states' parabolas cross 4.5 eV up, which is the classical barrier to capture without light. Any error in HSE06's gap passes into these energies.", "A hole traps itself beside it by 0.65 eV, and in the perfect crystal by 0.55 eV, so the defect hardly binds it, and the energy and levels at a charge of +1 aren't counted.", "These numbers aren't settled, and are only for information. With the Fermi level at the valence-band top, the formation energy came out at −0.36 eV at a charge of +1. A localised carrier's energy is from an orbital of the distorted cell without it, and moves with its band edge from r²SCAN to HSE06. Counted from the valence-band top, the runs put the level (+1/0) at 0.65 eV."], "on_the_method": {"known_error": "This sort of defect wasn't checked systematically, but donors' levels deeper than 0.1 eV were 0.4 eV from measured ones on average, and anion vacancies' 0.6 eV; formation energies were 0.5 eV off for Schottky and Frenkel pairs, nearly all in halides, and a like calculation of neutral oxygen vacancies was 0.8 eV off."}}, "run_times": {"this_property": ["Our DFT code, r²SCAN single point (12 atoms, 84 k-points): 6 s on 4 vCPUs (AMD EPYC).", "Our DFT code, HSE06 single point with band energies (12 atoms, 60 k-points, bands at 2 k-points): 35 s on 16 vCPUs (AMD EPYC).", "Our DFT code, r²SCAN single point with band energies (12 atoms, 192 k-points, bands at 4 k-points): 11 s on 4 vCPUs (AMD EPYC).", "Our DFT code, r²SCAN DFPT Γ-point phonons, permittivity and Born charges with their ground state (12 atoms, 84 k-points, further k-points of its own for the field's response): 22 s on 16 vCPUs (AMD EPYC).", "pydefect, finite-size charge corrections, 19 runs: 2 to 3 s each on 4 vCPUs, summing to 41 s.", "Its runs, timed or not, include those on the perfect crystal, and any on an element, but not those behind its hull of competing phases."]}}